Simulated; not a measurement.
{"formula": "Zr2Ta3Si4", "space_group": "P2_1/c", "property": "relaxed structure and formation energy", "method": {"name": "r²SCAN", "program": "dft", "known_error": "On alloys and other crystals with few anions or none in our tests, it missed measured formation enthalpies by 0.05 eV per atom and volumes by 1.5% on average. Its competing phases and elements may have used any of our builds. Put on one zero, their energies agreed within 0.13 meV per atom in nine of ten, but about one magnetic run in fifty ended in another state."}, "notes": ["A learned potential took the relaxation's first steps, and DFT finished it. No distortion of lower symmetry was looked for, except any that an order of spins or orbitals brings, so the crystal may be unstable against one.", "The values with spin–orbit coupling rest on a further run, with no atom moved. All the others leave it out.", "The hull is built from a list of measured and predicted phases of these elements, in the same method. Most of those were relaxed by a learned potential and then loosely by DFT, which in a few left the potential's cell as it was.", "In our tests the cohesive energies of 22 transition metals missed by 0.4 eV per atom on average, and a compound carries its elements' errors in proportion.", "The states at the Fermi level are averaged over about 0.1 eV.", "A label such as Ta1 counts that element's sites, in the structure's order.", "The formation energy is relative to ω-Zr (lower in r²SCAN than its usual form), bcc Ta and diamond Si.", "Our list of phases has no other structure of this formula, so none was compared."], "values": {"formation_energy_eV_per_atom": -0.865, "energy_above_hull_meV_per_atom": 0, "cohesive_energy_eV_per_atom": 6.86, "band_gap_eV": 0.0, "states_at_fermi_level_per_eV_per_atom": 0.3, "unenhanced_sommerfeld_coefficient_mJ_per_K2_per_mol_of_atoms": 0.7, "density_g_per_cm3": 9.36, "volume_Å3_per_atom": 16.5, "magnetic_order": "none", "formation_energy_with_spin_orbit_eV_per_atom": -0.867, "band_gap_with_spin_orbit_eV": 0.0, "states_at_fermi_level_with_spin_orbit_per_eV_per_atom": 0.31, "dimensions_of_bonding": 3, "is_polar": false, "nearest_neighbours_Å": {"Si–Si": 2.41, "Ta–Si": 2.55, "Zr–Si": 2.74}, "neighbours": {"Zr": "7 Si at 2.74 to 2.94 Å, 8 Ta at 3.22 to 3.66 Å and 3 Zr (1 at 3.38 and 2 at 3.52 Å)", "Ta1": "6 Si (2 at 2.65, 2 at 2.70 and 2 at 2.75 Å), 4 Ta (2 at 2.96 and 2 at 2.99 Å) and 4 Zr (2 at 3.22 and 2 at 3.23 Å)", "Ta2": "6 Si at 2.55 to 2.67 Å, 4 Ta (1 at 2.96, 1 at 2.99 and 2 at 3.50 Å) and 6 Zr at 3.22 to 3.66 Å", "Si1": "1 Si at 2.41 Å, 5 Ta at 2.55 to 2.70 Å and 3 Zr (1 at 2.78, 1 at 2.79 and 1 at 2.92 Å)", "Si2": "1 Si at 2.52 Å, 4 Ta at 2.55 to 2.75 Å and 4 Zr at 2.74 to 2.94 Å"}, "lowest_mixture_of_other_formulas": [{"formula": "Ta5Si3", "space_group": "I4/mcm", "share_of_atoms": 0.508, "formation_energy_eV_per_atom": -0.669, "structure_is_from": "the Materials Project"}, {"formula": "ZrSi", "space_group": "Cmcm", "share_of_atoms": 0.444, "formation_energy_eV_per_atom": -0.98, "structure_is_from": "the Materials Project"}, {"formula": "TaSi2", "space_group": "P6_422", "share_of_atoms": 0.048, "formation_energy_eV_per_atom": -0.46, "structure_is_from": "the Materials Project"}], "energy_above_that_mixture_meV_per_atom": -68}, "structure": {"cell": {"a": 6.853, "b": 6.851, "c": 6.703, "beta": 109.27}, "sites": [["Zr", "4e", 0.3115, 0.1708, 0.4386], ["Ta", "2a", 0, 0, 0], ["Ta", "4e", 0.2481, 0.6767, 0.2537], ["Si", "4e", 0.0093, 0.1258, 0.629], ["Si", "4e", 0.4236, 0.5348, 0.6433]], "relaxed_in": "r²SCAN", "before_relaxation": {"source": "a calculated one from the Alexandria database", "space_group": "P2_1/c", "cell": {"a": 6.884, "b": 6.878, "c": 6.725, "beta": 109.24}, "sites": [["Zr", "4e", 0.3118, 0.1701, 0.4391], ["Ta", "2a", 0, 0, 0], ["Ta", "4e", 0.2484, 0.6763, 0.2539], ["Si", "4e", 0.01, 0.1264, 0.6296], ["Si", "4e", 0.4234, 0.5345, 0.6438]]}}, "notes_on_the_results": {"notes": ["The relaxed crystal is itself among the listed phases, one from Alexandria.", "No lower state came from starting with parallel spins.", "Its electrons could fill whole bands, but these overlap the next by at least 0.98 eV."]}, "run_times": {"relaxation_and_ground_state": ["The learned potential PET-MAD, first guess at the structure, which DFT may not use (18 atoms): 15 s on 4 vCPUs (AMD EPYC).", "r²SCAN single point, 5 runs (18 atoms): from 13 s (120 k-points, light settings) to 50 s (336 k-points) on 4 vCPUs (Intel Xeon), summing to 2.7 min.", "r²SCAN relaxation (18 atoms, 150 k-points, 5 steps): 69 s on 4 vCPUs (Intel Xeon 6975P-C).", "r²SCAN single point with band energies (18 atoms, 150 k-points, bands at 243 k-points): 12 s on 16 vCPUs (AMD EPYC).", "r²SCAN single point with density of states (18 atoms, 72 k-points, 576-point k-mesh for the density of states): 72 s on 4 vCPUs (Intel Xeon Platinum 8375C).", "r²SCAN+SOC single point with density of states (18 atoms, 72 k-points, 576-point k-mesh for the density of states): 5 s on one H100 GPU.", "Together these used 24 vCPU-minutes and 5 s of an H100."]}}